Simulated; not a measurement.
{"formula": "Li2BeGeO4", "space_group": "I-4", "property": "spin–orbit splittings at the band edges", "method": {"name": "r²SCAN with spin–orbit coupling", "program": "dft", "known_error": "In our tests on 11 semiconductors with no atom heavier than tellurium, r²SCAN's split-off energies were typically 5% under the measured ones (in Carrier and Wei, arXiv:cond-mat/0403409), while its gaps are usually too narrow, and its spin splittings have had only one test against measurement (Sakano et al., arXiv:1205.3005)."}, "notes": ["The bands, and so the gap, were made self-consistent with spin–orbit coupling, with no atom moved.", "The remaining notes are on the crystal's structure and ground state.", "The gap in r²SCAN is typically 20 to 30% too narrow, by our tests."], "caution": "The crystal's structure or ground state is in some doubt; see the notes after the results.", "values": {"r²SCAN_gap_without_the_coupling_eV": 5.39, "r²SCAN_gap_with_the_coupling_eV": 5.39, "valence_top_at": "Γ", "conduction_bottom_at": "Γ", "valence_spin_splitting_meV": 0, "valence_spin_splitting_coefficient_α_eV_Å": "under 0.05", "conduction_spin_splitting_meV": 0, "conduction_spin_splitting_coefficient_α_eV_Å": "under 0.05"}, "structure": {"cell": {"a": 4.371, "c": 7.792}, "sites": [["Li", "2a", 0, 0, 0], ["Li", "2c", 0, 0.5, 0.25], ["Be", "2b", 0, 0, 0.5], ["Ge", "2d", 0, 0.5, 0.75], ["O", "8g", 0.2003, 0.2392, 0.6197]], "relaxed_in": "r²SCAN", "starting_structure": "a guess, made by putting other elements into a structure that a learned potential had relaxed, and scaling its cell"}, "ground_state": {"method": "r²SCAN", "program": "dft", "energy_above_hull_meV_per_atom": 18, "magnetic_order": "none"}, "notes_on_the_results": {"notes": ["Without the coupling, the valence edge at Γ has three levels within 157 meV. With it, the second pair of levels there lies 148 meV lower than the first, and the third 170 meV lower. The closest fit to one threefold level has a split-off energy of 31 meV. That doesn't count as a value, since unrelated levels can fit so small an energy by chance.", "Without the coupling, the conduction edge isn't a threefold level that lies clear of the other bands, so it gets no split-off energy.", "Spins at the valence edge: the band's two branches lie within 1 meV of each other. Near Γ they have no splitting that is linear in k, or one with a coefficient under 0.05 eV Å. The fit gives about 0.006, which is too small to be resolved here.", "Spins at the conduction edge: the band's two branches lie within 1 meV of each other. Near Γ they have no splitting that is linear in k, or one with a coefficient under 0.05 eV Å.", "The remaining notes are on the crystal's structure and ground state.", "The crystal lies 18 meV per atom above another structure of this formula, one from our own calculations in space group Pc."]}, "run_times": {"this_property": ["r²SCAN+SOC single point with band energies (8 atoms, 128 k-points, with a search for the band edges over many further k-points): 11 s on 16 vCPUs (Intel Xeon)."]}}